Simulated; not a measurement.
{"formula": "In6GaBi4", "space_group": "P-6m2", "property": "optical response and colour of a metal", "method": {"name": "r²SCAN+rVV10", "program": "dft", "known_error": "In our tests on 21 metals, its reflectance near 633 nm missed the measured one by 4 percentage points in the median, but by 19 to 28 in copper, TiN and AuAl₂, and in an earlier test by 38 in VN."}, "notes": ["The spectrum is that of independent particles, without local fields or spin–orbit coupling. The free electrons' damping isn't calculated, but taken as 0.1 eV. The transitions between bands are smeared by 0.1 eV, and their lifetimes, which would smooth peaks and dips, are left out.", "A reflectance is a flat surface's at normal incidence, and the colour is that of its mirror reflection in daylight. They and ε are means over polarisations. The film is free-standing and has that mean ε, and the sunlight is AM1.5G. The sphere is far smaller than the wavelength, and a value for a range is a mean over photon energy. The dip is the lowest clear local minimum from 390 to 750 nm, and its place is only rough.", "The lowest plasmon is taken as the first energy at which ε₁ rises through zero with an ε₂ under 2, or under 5 if that zero is sharp. The strongest peak of energy loss can lie far higher. Over 8 eV ε₁ often grazes zero, so the plasmon can be many eV wide, and another zero could have counted. Its energy hasn't been tested against measurement."], "caution": "The crystal's structure or ground state is in some doubt; see the notes after the results.", "structure": {"cell": {"a": 10.672, "c": 3.226}, "sites": [["In", "3j", 0.5002, 0.4998, 0], ["In", "3k", 0.1414, 0.8586, 0.5], ["Ga", "1a", 0, 0, 0], ["Bi", "1c", "1/3", "2/3", 0], ["Bi", "3k", 0.8072, 0.1928, 0.5]], "relaxed_in": "r²SCAN+rVV10", "starting_structure": "a calculated one from the Alexandria database"}, "values": {"unscreened_plasma_energy_of_free_electrons_eV": 4.46, "least_unscreened_plasma_energy_over_polarisations_eV": 3.76, "polarisation_of_plasmon_and_onset": "along c", "lowest_plasmon_eV": 11.73, "interband_onset_eV": null, "reflectance_percent": {"450 nm": 78, "550 nm": 73, "633 nm": 76, "650 nm": 77}, "permittivity_at_633_nm": {"ε1": -22, "ε2": 24}, "dip_in_reflectance": {"wavelength_nm": 580, "reflectance_percent": 72}, "interband_ε2": {"0.5 eV": 168, "0.75 eV": 156, "1 eV": 98, "1.25 eV": 65, "1.5 eV": 42, "2 eV": 23, "3 eV": 12, "5 eV": 2.7}, "plasmonic_quality_−ε1/ε2_at_633_nm": 0.95, "colour_CIELAB": {"L*": 89, "a*": 2, "b*": -3, "C*": 4}, "sunlight_absorbed_by_an_opaque_piece_percent": 21, "daylight_through_a_10_nm_film_percent": 14, "width_of_hyperbolic_range_eV": 0.0, "absorption_of_a_small_sphere_in_water_um2_per_um3": {"400 to 700 nm": 7.6, "700 to 1350 nm": 1.9}, "mean_interband_ε2_from_800_to_2500_nm": 105}, "ground_state": {"method": "r²SCAN+rVV10", "program": "dft", "energy_above_hull_meV_per_atom": 143, "magnetic_order": "none"}, "notes_on_the_results": {"notes": ["The free electrons' plasma energy is 4.46 eV (3.8 across c and 5.6 along c). The plasmon is given for light polarised along c, where the crystal conducts best. With the transitions between bands, the lowest plasmon lies at 11.73 eV, where that polarisation's ε₁ rises through zero and ε₂, with the free electrons' part, is 0.29.", "For light polarised along c, the ε₂ of the transitions between bands is already over 1 at 0.3 eV, the lowest energy that is looked at, so no onset is given. A clear window, in which it stays under 1 just above the plasmon, is looked for only where the plasmon lies under 5 eV.", "At 633 nm, by axis, ε is −17 + 25i across c and −32 + 22i along c. Depending on the polarisation, it reflects 72% across c and 83% along c, a contrast of 11 points.", "The absorption of a small sphere of it in water has no strong, clear peak between 0.5 and 5 eV, but rises to 96 μm² per μm³ by 5 eV. The sphere's plasmon needs ε₁ near −3.5 and a small ε₂.", "From 0.31 eV to 0.67 eV, ε₁ is negative for one polarisation and positive for another. But to count as hyperbolic it has to be larger in size than ε₂ in both, and no such range is 0.05 eV wide. Within that stretch it comes nearest at 0.50 eV, where ε is 54 + 163i across c and −76 + 224i along c.", "The remaining notes are on the crystal's structure and ground state.", "The crystal's relaxation moved far from the starting structure."]}, "run_times": {"this_property": ["r²SCAN+rVV10 single point with independent-particle optics (11 atoms, 224 k-points, 168 bands, k·p interpolation between the k-points): 4.4 min on 4 vCPUs (Intel Xeon)."]}}